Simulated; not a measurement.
{"formula": "LiYS2", "space_group": "R-3m", "property": "Seebeck coefficient against doping and temperature", "of": {"carriers": "electrons"}, "method": {"name": "Boltzmann equation at a constant relaxation time, on HSE06's bands with spin–orbit coupling, as our own script fitted them to its levels and r²SCAN's", "program": "The DFT code and BoltzTraP2 26.3.1", "known_error": "In our only tests with gaps over 1 eV in r²SCAN, on three oxides and TiCoSb, whose gaps reach 2.2 eV, it fell short of all 14 measured coefficients, typically by a third."}, "notes": ["BoltzTraP2 interpolated the bands from 298 k-points that symmetry leaves distinct, and misses further points near the edges by about 2 meV.", "Each mass is that of one parabolic band with as many electrons and the same conductivity or Seebeck coefficient.", "The values without an axis are for grains of all orientations side by side.", "While one sign of carrier conducts, the coefficient depends on how the relaxation time changes with energy, and not on its length. The second set of values has scattering in proportion to the density of states, which in doped crystals missed measurements by more, nearly always falling short, and sometimes had the wrong sign.", "The highest power factor is sought among the dopings of 10¹⁷ to 10²¹ per cm³ that give the coefficient the carriers' own sign, and leave the Fermi level within 0.5 eV of the gap.", "Doping only moves the Fermi level in the static crystal's bands, which is crude at 10²¹ per cm³. Phonon drag and polarons are left out, and whether the crystal can be so doped or so heated isn't calculated.", "The remaining notes are on the crystal's structure and ground state.", "The gap in r²SCAN is typically 20 to 30% too narrow, by our tests."], "values": {"net_doping_per_cm3": [1e+18, 1e+19, 1e+20, 1e+21], "seebeck_coefficient_microvolt_per_K": {"300 K": [-514, -317, -139, -36], "600 K": [-604, -407, -216, -71], "900 K": [-658, -460, -266, -103]}, "seebeck_coefficient_with_scattering_by_density_of_states_microvolt_per_K": {"300 K": [-463, -269, -102, -19], "600 K": [-554, -357, -171, -40], "900 K": [-606, -409, -217, -62]}, "seebeck_coefficient_by_axis_microvolt_per_K": {"a": {"300 K": [-514, -318, -140, -37], "600 K": [-606, -408, -218, -74], "900 K": [-661, -463, -269, -107]}, "c": {"300 K": [-512, -316, -137, -34], "600 K": [-601, -404, -212, -66], "900 K": [-652, -454, -260, -93]}}, "conductivity_over_relaxation_time_1e18_per_ohm_m_s": {"300 K": [0.06, 0.6, 5.9, 52], "600 K": [0.058, 0.58, 5.7, 52], "900 K": [0.056, 0.56, 5.5, 51]}, "conductivity_over_relaxation_time_by_axis_1e18_per_ohm_m_s": {"a": {"300 K": [0.064, 0.64, 6.3, 57], "600 K": [0.062, 0.62, 6.1, 57], "900 K": [0.06, 0.6, 6.0, 56]}, "c": {"300 K": [0.053, 0.53, 5.1, 43], "600 K": [0.05, 0.5, 4.9, 42], "900 K": [0.047, 0.47, 4.6, 40]}}, "fermi_level_above_the_conduction_band_bottom_eV": {"300 K": [-0.09, -0.03, 0.06, 0.29], "600 K": [-0.23, -0.11, 0.02, 0.28], "900 K": [-0.4, -0.22, -0.03, 0.27]}, "conductivity_mass_in_electron_masses": {"300 K": [0.47, 0.47, 0.48, 0.54], "600 K": [0.49, 0.49, 0.49, 0.54], "900 K": [0.51, 0.51, 0.51, 0.56]}, "seebeck_mass_in_electron_masses": {"300 K": [1.2, 1.2, 1.2, 1.2], "600 K": [1.2, 1.2, 1.2, 1.2], "900 K": [1.2, 1.2, 1.2, 1.2]}, "highest_power_factor_over_relaxation_time_1e10_W_per_m_K2_s": {"300 K": 11, "600 K": 31, "900 K": 56}, "doping_at_that_power_factor_per_cm3": {"300 K": 1e+20, "600 K": 3e+20, "900 K": 6e+20}, "seebeck_coefficient_at_that_power_factor_microvolt_per_K": {"300 K": -131, "600 K": -135, "900 K": -135}, "gap_of_these_bands_eV": 2.89}, "structure": {"cell": {"a": 3.909, "c": 18.524}, "sites": [["Li", "3a", 0, 0, 0], ["Y", "3b", 0, 0, 0.5], ["S", "6c", 0, 0, 0.2499]], "relaxed_in": "r²SCAN", "starting_structure": "a calculated one from the Materials Project"}, "ground_state": {"method": "r²SCAN", "program": "dft", "energy_above_hull_meV_per_atom": 0, "magnetic_order": "none"}, "notes_on_the_results": {"notes": ["The bands are r²SCAN's, corrected by a fit to HSE06's own levels at 58 k-points. Near the edges the fit misses a point that is left out of it by about 1 meV, on average.", "The bands have a gap of 2.89 eV, against a gap of 2.36 eV in r²SCAN with spin–orbit coupling.", "Within 0.3 eV of their bottom, the conduction bands have minima at the zone-boundary point k = (0, 0.5, 1) (3 valleys). Here k is in the reciprocal axes of the conventional cell. Valleys with a barrier of under 15 meV between them count as one."]}, "run_times": {"this_property": ["r²SCAN+SOC single point with band energies, 2 runs (4 atoms, 108 k-points): 7 s (bands at 10 k-points) and 13 s (bands at 58 k-points) on 4 vCPUs (AMD EPYC).", "r²SCAN+SOC single point with band energies, 2 runs (4 atoms, 108 k-points): 8 s (bands at 148 k-points) and 8 s (bands at 132 k-points) on 16 vCPUs (AMD EPYC).", "Gaussian-process model of a hybrid's correction to the bands, 3 runs: 1 to 2 s each on 4 vCPUs (AMD EPYC), summing to 4 s.", "HSE06+SOC single point with band energies, 2 runs (4 atoms, 64 k-points, light settings): 19 s (bands at 20 k-points) and 37 s (bands at 28 k-points) on 16 vCPUs (AMD EPYC).", "BoltzTraP2, band interpolation and Boltzmann transport (4 atoms, 4 bands, 298 irreducible k-points): 6 s on 4 vCPUs (AMD EPYC).", "BoltzTraP2, band interpolation and search for valleys (4 atoms, 4 bands, 298 irreducible k-points): 4 s on 4 vCPUs (AMD EPYC).", "Together these used 21 vCPU-minutes."]}}